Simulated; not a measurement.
{"formula": "Cs7SbH2Br2", "space_group": "Imm2", "property": "effective masses", "method": {"name": "r²SCAN+rVV10 without spin–orbit coupling or phonons, as the bare bands' conductivity masses, averaged over each edge's carriers at 300 K", "program": "The DFT code and BoltzTraP2 26.3.1", "known_error": "In our tests against HSE06 with spin–orbit coupling, r²SCAN's mean masses were 8% off for the electrons of 12 semiconductors and 13% off for the holes of nine, which were mostly too light."}, "notes": ["A carrier's mass is the harmonic mean over directions.", "The distance to the next band is the least at one k-point, among the states within 0.1 eV of the edge.", "Spin–orbit coupling on its heavy atoms can change the masses markedly.", "Values are capped at 50 mₑ. A heavier mass is only rough, and the interpolation's noise can make it far too light.", "Coordinates of k are in the reciprocal axes of the conventional cell.", "The remaining notes are on the crystal's structure and ground state.", "Without spin–orbit coupling, a narrow gap in r²SCAN+rVV10 of a compound of Sb, Te, Hg or Tl can be too wide as well as too narrow."], "values": {"electron_mass_mₑ": 0.46, "electron_masses_by_direction_mₑ": {"along b": 0.41, "along c": 0.48, "along a": 0.5}, "electron_density_of_states_mass_mₑ": 0.44, "effective_density_of_conduction_states_at_300_K_per_cm3": 7.3e+18, "conduction_bottom_at": "Γ", "distance_to_the_next_conduction_band_eV": 0.54, "hole_mass_mₑ": 1.6, "hole_masses_by_direction_mₑ": {"along c": 0.95, "along a": 1.1, "along b": "over 50"}, "hole_density_of_states_mass_mₑ": 2.3, "effective_density_of_valence_states_at_300_K_per_cm3": 8.8e+19, "valence_top_at": "zone-boundary point k = (0.5, 0, 0.5)", "distance_to_the_next_valence_band_eV": 0.25}, "structure": {"cell": {"a": 6.766, "b": 24.082, "c": 6.858}, "sites": [["Cs", "2a", 0, 0, 0], ["Cs", "4d", 0, 0.0977, 0.4479], ["Cs", "4d", 0, 0.2368, 0.9229], ["Cs", "4d", 0, 0.4039, 0.3955], ["Sb", "2b", 0, 0.5, 0.8865], ["H", "4d", 0, 0.1164, 0.8951], ["Br", "4d", 0, 0.2501, 0.4225]], "relaxed_in": "r²SCAN+rVV10", "starting_structure": "a calculated one from the Alexandria database"}, "ground_state": {"method": "r²SCAN+rVV10", "program": "dft", "energy_above_hull_meV_per_atom": 73, "magnetic_order": "none"}, "notes_on_the_results": {"notes": ["Holes, whose edge lies at the zone-boundary point k = (0.5, 0, 0.5): 0.95 mₑ along c, 1.14 along a and 28000 along b, with a harmonic mean of 1.55. Their density-of-states mass, with all bands and valleys, is 2.30 mₑ. At the edge's own wavevector, the next band lies 0.38 eV lower. Among the states within 0.1 eV of the edge, that vertical distance falls to about 0.25 eV."]}, "run_times": {"this_property": ["r²SCAN+rVV10 single point with band energies, 5 runs (12 atoms, 24 k-points): from 13 s (bands at 26 k-points) to 71 s (bands at 320 k-points) on 16 vCPUs (Intel Xeon), summing to 3.4 min.", "r²SCAN+rVV10 single point with band energies (12 atoms, 24 k-points, bands at 4 k-points): 15 s on 4 vCPUs (Intel Xeon).", "BoltzTraP2, band interpolation and Boltzmann transport (12 atoms, 4 bands, 312 irreducible k-points): 6 s on 4 vCPUs (AMD EPYC).", "Together these used 55 vCPU-minutes."]}}